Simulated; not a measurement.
{"formula": "La3Ti2O4N3", "space_group": "Immm", "property": "Bader charges", "method": {"name": "r²SCAN, with Bader's analysis of the density", "program": "our DFT code", "known_error": "In our tests on over 100 crystals, our DFT code's and VASP's mean charges of an element differed by 0.01 e in the median, and by about 0.3 e at most, in perchlorates, where our DFT code's match a calculation with all the electrons."}, "notes": ["Sites are numbered by element in the order of the structure's list, and are given only where an element's atoms differ by 0.05 e or more.", "A Bader charge is not an oxidation state: in a salt it's usually smaller, and in an alloy it also counts how the atoms share the space.", "Our own script averages the atoms' charges, and gives any maximum of the density on a bond between two like atoms of a non-metal or metalloid to those atoms.", "The remaining notes are on the crystal's structure and ground state.", "The gap in r²SCAN is typically 20 to 30% too narrow, by our tests."], "structure": {"cell": {"a": 3.871, "b": 3.985, "c": 20.709}, "sites": [["La", "2a", 0, 0, 0], ["La", "4i", 0, 0, 0.182], ["Ti", "4i", 0, 0, 0.407], ["O", "4i", 0, 0, 0.2961], ["O", "4j", 0.5, 0, 0.397], ["N", "2c", 0.5, 0.5, 0], ["N", "4j", 0.5, 0, 0.1006]], "relaxed_in": "r²SCAN", "starting_structure": "a calculated one from the Materials Project"}, "values": {"mean_charges_e": {"La": 2.03, "Ti": 2.16, "O": -1.37, "N": -1.65}, "charges_of_unlike_sites_e": {"O1": -1.41, "O2": -1.33}, "mean_basin_volumes_Å3": {"La": 18.3, "Ti": 6.9, "O": 13.0, "N": 12.9}}, "ground_state": {"method": "r²SCAN", "program": "our DFT code", "energy_above_hull_meV_per_atom": 33, "magnetic_order": "none"}, "run_times": {"this_property": ["Our DFT code, r²SCAN single point with Bader charges (12 atoms, 240 k-points): 22 s on 4 vCPUs (AMD EPYC)."]}}